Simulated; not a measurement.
{"reaction": "MgEt2 + H2O → MgEt(OH) + C2H6", "what": "Exchange of Et in diethylmagnesium with H2O, in the gas", "ligands": {"Et": "ethyl", "OH": "hydroxo"}, "about": "Each species is calculated as one uncharged molecule in vacuum, in its lowest form found, whatever its form in a real solid, liquid or vapour. Molecules are chosen to fill series, and some have never been made.", "series": ["Exchange of Et in MEt2 with H2O, in the gas", "Exchange of X in MgX2 with H2O, in the gas"], "method": {"program": "The DFT code, in Gaussian basis sets, with all electrons and scalar relativity (X2C).", "structures": "Shapes, conformers and spins were searched with the learned potential OrbMol-v2. The lowest few of each spin were then relaxed in PBE0-D3(BJ), which also gave the harmonic vibrations. That used x2c-TZVPPall on C and H, and the energies' basis on other atoms.", "energies": "Single points on those structures, each with a search for lower electronic states, in x2c-TZVPPall (quadruple zeta from K on) with added diffuse functions, and with no counterpoise correction. Open shells are unrestricted, and so is a singlet where that lowers it. Each species has the spin that is lowest in ωB97M-V, which is the main method. ωB97M(2) is a double hybrid.", "CCSD(T)": "On restricted Hartree–Fock orbitals, in x2c-TZVPPall, plus MP2's change on going to x2c-QZVPPall with added diffuse functions. Hf to Hg instead have cc-pwCVTZ-PP and cc-pwCVQZ-PP, with core potentials. The valence is correlated, with any shells just under it, and the rest is frozen. It isn't extrapolated to a complete basis.", "thermal_terms": "An ideal gas at 1 bar, of rigid rotors with PBE0-D3(BJ)'s unscaled harmonic vibrations. The entropy of modes under about 100 cm⁻¹ is damped by Grimme's formula. Only one conformer counts, so entropies and free energies of floppy molecules are rough. All the methods share these terms, and the spin–orbit shift.", "charges_and_bond_orders": "Intrinsic charges and spin populations come from the DFT code's own form of intrinsic atomic orbitals, and bond orders are Wiberg–Mayer indices in similar orbitals.", "spin_orbit_coupling": "Only degenerate radicals' first-order lowering is counted, from their PBE0 orbitals, or for a free atom from the DFT code's built-in PBE atom."}, "check_against_measurements": "This reaction counts as unchecked, as the check had too few cases like it. On 30 measured exchange enthalpies (nearly all the mean, per ligand, of replacing all of a centre's halides, methyls or hydrides with HF or water), ωB97M-V is off by a mean of 5 kJ/mol (11%), and passes the marks that were set beforehand.", "check_of_the_search": "Of 139 random reactions that were searched again, with 2.5 times the effort and other random starts, 0 of 263 species and 2 of 32 saddles came out over 4 kJ/mol lower. The largest fall in a barrier was 41 kJ/mol (13%). The reaction enthalpies moved by a mean of 0.1 kJ/mol (0.04%). That leaves out 1 whose repeat hadn't ended.", "products_less_reactants": {"enthalpy_at_298_K_kJ_per_mol": {"ωB97M-V": -153.6, "PBE0-D3(BJ)": -147.0, "r²SCAN-D4": -158.9, "ωB97M(2)": -153.5, "CCSD(T)": -156.8}, "agreement": "The 5 values agree on its sign. They span 12 kJ/mol, or 8% of ωB97M-V's.", "its_parts_kJ_per_mol": {"ωB97M-V electronic energy": -156.6, "spin–orbit shift": 0.0, "PBE0-D3(BJ) zero-point energy": 4.3, "heating to 298 K": -1.4}, "PBE0-D3(BJ)_entropy_at_298_K_J_per_mol_K": 10, "ωB97M-V_Gibbs_energy_at_1_bar_kJ_per_mol": {"298 K": -157, "500 K": -159, "700 K": -160}, "D3(BJ)_dispersion's_part_of_PBE0's_value_kJ_per_mol": 2.7}, "barrier": {"path": "One step, in the reactant's spin, in which one molecule of the co-reactant binds to the centre, and passes a hydrogen to the leaving ligand's donor atom. No other mechanism was searched, and one may be faster. Any complex of the two reactants isn't calculated here. Where a Lewis acid meets a base such as NH3 or H2O, the barrier from their complex can be higher by 100 kJ/mol or more.", "search": "It's the lowest found in 24 tries with the learned potential OrbMol-v2, refined in PBE0-D3(BJ). Only the potential's own saddle, which lies close by, was followed downhill to both sides.", "check_against_measurements": "This kind of step is unchecked, as the check had no such case. A check on 9 measured activation energies (of β-hydride elimination from alkyls of B, Al and Ga, and of the decay of SiH4, Si2H6 and GeH4) missed its marks, as only 5 gave a saddle in PBE0. With ωB97M-V added for such saddles, 9 of the same cases give one, and ωB97M-V is off by a mean of 10 kJ/mol (6.3%), and most on Si2H6, whose saddle lies under its products. Its changes between like molecules are 83% off, and too few are clear for a verdict.", "notes": ["The saddle lies below the separate reactants, which first bind to each other."], "from_the_separate_reactants_to_the_saddle_without_tunnelling": {"enthalpy_at_298_K_kJ_per_mol": {"ωB97M-V": -36.0, "PBE0-D3(BJ)": -45.0, "r²SCAN-D4": -55.5, "ωB97M(2)": -32.5, "CCSD(T)": -36.3}, "agreement": "The 5 values agree on its sign. They span 23 kJ/mol, or 64% of ωB97M-V's.", "its_parts_kJ_per_mol": {"ωB97M-V electronic energy": -29.7, "spin–orbit shift": 0.0, "PBE0-D3(BJ) zero-point energy": -1.6, "heating to 298 K": -4.6}, "PBE0-D3(BJ)_entropy_at_298_K_J_per_mol_K": -142, "ωB97M-V_Gibbs_energy_at_1_bar_kJ_per_mol": {"298 K": 6, "500 K": 36, "700 K": 66}, "D3(BJ)_dispersion's_part_of_PBE0's_value_kJ_per_mol": -7.8}, "saddle_in_PBE0-D3(BJ)": {"imaginary_wavenumber_cm⁻¹": 728, "breaking": [{"bond": "O–H", "length_Å": 1.117, "order": 0.52}, {"bond": "Mg–C", "length_Å": 2.226, "order": 0.16}], "forming": [{"bond": "C–H", "length_Å": 1.6, "order": 0.35}, {"bond": "Mg–O", "length_Å": 1.99, "order": 0.14}], "moving_hydrogen's_intrinsic_charge_e": 0.3, "centre's_intrinsic_charge_e": 1.49, "atoms_Å": "Mg 0.000 0.000 0.000; C -1.432 -2.574 0.867; C -1.379 -1.071 1.155; H -1.678 -2.782 -0.179; H -2.178 -3.100 1.474; H -0.473 -3.062 1.062; H -1.158 -0.908 2.217; H -2.375 -0.636 1.008; C 2.006 -1.565 -1.490; C 1.195 -0.315 -1.851; H 2.923 -1.304 -0.953; H 1.452 -2.252 -0.837; H 2.307 -2.157 -2.360; H 1.765 0.292 -2.564; H 0.307 -0.607 -2.434; O 1.082 1.668 -0.081; H 1.340 0.978 -0.920; H 1.831 2.087 0.341"}}, "rates": {"method": "Transition-state theory for this one path, with no tunnelling or recrossing, for a free precursor molecule in 100 Pa of the co-reactant. It's capped where the step or its reverse would outrun the collisions of hard spheres 5 Å across. Where the two bind by over about 90 kJ/mol, most of the precursor can be held as their complex, and reacts more slowly than this. It's the forward rate alone, in the high-pressure limit, so a small molecule at a reactor's pressure can be far slower, and a surface far faster. The rates aren't checked against measurements, and an error of 10 kJ/mol changes one 8-fold at 300 °C. The methods share their entropies, whose error can be tenfold too, and isn't in the spread.", "200 °C": {"log10_of_the_rate_per_s": {"ωB97M-V": 6.4, "PBE0-D3(BJ)": 7.0, "r²SCAN-D4": 7.0, "ωB97M(2)": 6.1, "CCSD(T)": 6.5}, "spread_across_methods_in_powers_of_ten": 0.9, "at the cap that the reactants' meeting sets": ["PBE0-D3(BJ)", "r²SCAN-D4"], "in_ωB97M-V": {"set_by": "the saddle", "ΔH_kJ_per_mol": -36, "log10_of_the_prefactor_of_exp(−ΔH/RT)_per_s": 2.5}}, "300 °C": {"log10_of_the_rate_per_s": {"ωB97M-V": 5.8, "PBE0-D3(BJ)": 6.6, "r²SCAN-D4": 7.0, "ωB97M(2)": 5.5, "CCSD(T)": 5.8}, "spread_across_methods_in_powers_of_ten": 1.5, "at the cap that the reactants' meeting sets": ["r²SCAN-D4"], "in_ωB97M-V": {"set_by": "the saddle", "ΔH_kJ_per_mol": -35, "log10_of_the_prefactor_of_exp(−ΔH/RT)_per_s": 2.6}}, "400 °C": {"log10_of_the_rate_per_s": {"ωB97M-V": 5.4, "PBE0-D3(BJ)": 6.1, "r²SCAN-D4": 6.9, "ωB97M(2)": 5.1, "CCSD(T)": 5.4}, "spread_across_methods_in_powers_of_ten": 1.8, "in_ωB97M-V": {"set_by": "the saddle", "ΔH_kJ_per_mol": -35, "log10_of_the_prefactor_of_exp(−ΔH/RT)_per_s": 2.7}}}, "species": [{"species": "MgEt2", "name": "diethylmagnesium", "formula": "C4H10Mg", "spin": "singlet", "starts_relaxed": {"by the learned potential": 32, "by DFT, until clearly higher": 2}, "in_PBE0-D3(BJ)": {"bonds_to_the_centre": [{"ligand": "Et", "count": 2, "distances_Å": {"Mg–C": 2.104}, "bond_order": 0.49, "relaxed_force_constant_N_per_m": 148, "ligand's_intrinsic_charge_e": -0.68}], "angles_degrees": {"C–Mg–C": [179]}, "centre's_charge_e": {"intrinsic": 1.35, "Bader": 1.53}, "dipole_moment_D": 0.41, "highest_filled_level_eV": -5.89, "orbital_gap_eV": 5.23, "zero_point_energy_kJ_per_mol": 333.1, "entropy_at_298_K_J_per_mol_K": 377, "strongest_harmonic_infrared_bands_[cm⁻¹,km/mol]": [[555, 92], [591, 61], [3009, 221], [3064, 84], [3086, 102]], "atoms_Å": "Mg 0.000 0.000 0.000; C -1.788 -1.910 1.653; C -1.390 -0.438 1.518; H -2.243 -2.298 0.736; H -2.513 -2.083 2.457; H -0.928 -2.551 1.867; H -0.984 -0.080 2.473; H -2.287 0.170 1.351; C 1.889 -0.811 -2.314; C 1.393 0.403 -1.524; H 2.386 -1.544 -1.671; H 1.071 -1.339 -2.812; H 2.610 -0.544 -3.096; H 2.249 0.924 -1.079; H 0.950 1.132 -2.214"}}, {"species": "H2O", "name": "water", "formula": "H2O", "smiles": "O", "spin": "singlet"}, {"species": "MgEt(OH)", "name": "ethyl(hydroxo)magnesium", "formula": "C2H6MgO", "spin": "singlet", "starts_relaxed": {"by the learned potential": 32, "by DFT, until clearly higher": 1}, "in_PBE0-D3(BJ)": {"bonds_to_the_centre": [{"ligand": "Et", "count": 1, "distances_Å": {"Mg–C": 2.089}, "bond_order": 0.58, "relaxed_force_constant_N_per_m": 156, "ligand's_intrinsic_charge_e": -0.64}, {"ligand": "OH", "count": 1, "distances_Å": {"Mg–O": 1.767}, "bond_order": 0.29, "relaxed_force_constant_N_per_m": 343, "ligand's_intrinsic_charge_e": -0.9}], "angles_degrees": {"C–Mg–O": [179]}, "centre's_charge_e": {"intrinsic": 1.54, "Bader": 1.64}, "dipole_moment_D": 0.16, "highest_filled_level_eV": -6.67, "orbital_gap_eV": 5.83, "zero_point_energy_kJ_per_mol": 198.0, "entropy_at_298_K_J_per_mol_K": 348, "strongest_harmonic_infrared_bands_[cm⁻¹,km/mol]": [[547, 56], [804, 157], [3016, 89], [3095, 46], [4097, 75]], "atoms_Å": "Mg 0.000 0.000 0.000; C 0.783 -2.671 1.340; C 0.461 -1.206 1.642; H -0.049 -3.181 0.846; H 1.009 -3.244 2.245; H 1.649 -2.774 0.680; H 1.301 -0.745 2.174; H -0.382 -1.150 2.341; O -0.405 1.018 -1.386; H -0.609 1.550 -2.141"}}, {"species": "C2H6", "name": "ethane", "formula": "C2H6", "smiles": "CC", "spin": "singlet"}], "run_times": ["search over shapes, conformers and spins, with the learned potential OrbMol-v2, 4 runs (3 to 15 atoms): 12 to 70 s each on 4 vCPUs (AMD EPYC, Intel Xeon).", "PBE0-D3(BJ) relaxations and vibrations, in the DFT code, 4 runs (3 to 15 atoms): 7 to 75 s each on 4 vCPUs (AMD EPYC).", "single points in four functionals, with PBE0's charges and bond orders, in the DFT code, 4 runs (3 to 15 atoms): 13 to 72 s each on 4 vCPUs (AMD EPYC).", "CCSD(T) in a triple-zeta basis, and MP2 in a quadruple-zeta one, in the DFT code, 2 runs (15 to 18 atoms): 61 to 172 s each on 16 vCPUs (AMD EPYC, Intel Xeon).", "CCSD(T) in a triple-zeta basis, and MP2 in a quadruple-zeta one, in the DFT code, 2 runs (3 to 8 atoms): 3 to 8 s each on 4 vCPUs (AMD EPYC).", "CCSD(T) in a triple-zeta basis, and MP2 in a quadruple-zeta one, in the DFT code (10 atoms): 36 s on 8 vCPUs (AMD EPYC).", "search for the saddle point, with the learned potential OrbMol-v2 (18 atoms): 378 s on 4 vCPUs (AMD EPYC).", "PBE0-D3(BJ) saddle search and vibrations, in the DFT code (18 atoms): 54 s on 8 vCPUs (AMD EPYC).", "single points in four functionals, with PBE0's charges and bond orders, in the DFT code (18 atoms): 69 s on 8 vCPUs (AMD EPYC)."]}